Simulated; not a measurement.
{"subject": "GaN with Si on 2.08% of the Ga sites (9.2×10²⁰ cm⁻³)", "series": ["Dopants on 2.08% of the Ga sites of GaN (9.2×10²⁰ cm⁻³)", "Si on Ga in GaN"], "host": {"name": "GaN", "space_group": "P6_3mc", "conventional_vectors_ang": {"a": [1.592, 2.757, 0.0], "b": [1.592, -2.757, 0.0], "c": [0.0, 0.0, -5.184]}, "about": "Its lattice was relaxed beforehand in our DFT code, with r²SCAN.", "conduction_edge_at": "Γ", "valence_edge_at": "Γ"}, "cell": {"about": "One neutral dopant in a periodic cell with the undoped lattice, so the dopants form an ordered array, all of them substitutional, with no pairs, clusters or compensating defects. It doesn't show whether so much can be dissolved, or how much of it would be active in a real sample. In particular, one neutral dopant can't form a negative DX centre by taking another's electron.", "formula": "Ga47N48Si", "nearest_dopants_apart_ang": 10.4, "vectors_ang": [[0.0, 0.0, 10.369], [0.0, 11.029, 0.0], [-9.552, 5.515, 0.0]]}, "structure": {"method": "r²SCAN in VASP 6.6.1 (our patched build), on a k-mesh of 3×3×3, through Γ, with our own optimiser. PBEsol first relaxed 6 starts with no symmetry in a cell of 72 atoms: the dopant on its site, with its neighbours moved out or in, with a bond broken in either of two ways, and shaken. r²SCAN then relaxed the lowest few there, each with the symmetry that it nearly had, and the best once more with no symmetry and a bond stretched. The lowest, and up to three others that might be lower at this concentration, were then relaxed in this cell. A form with less symmetry is taken only if it's lower by about 0.03 eV. In r²SCAN, a dopant whose valence differs from the replaced atom's began with a moment, and unless one is given lost it, or was lower without it. A hybrid's own relaxation, which wasn't run, might trap a carrier that this leaves free.", "site": "Ga site, beside 4 N", "point_group": "3m", "keeps_the_site's_symmetry": true, "dopant's_move_ang": 0.0, "bonds_ang": ["N 1.778", "N 1.778", "N 1.778", "N 1.784"], "the_replaced_atom's_bonds_ang": ["N 1.946", "N 1.946", "N 1.946", "N 1.954"], "atoms_near_the_dopant_ang": ["Si 0.000 0.000 0.000", "N 0.000 1.678 -0.587", "N -1.454 -0.839 -0.587", "N 1.454 -0.839 -0.587", "N 0.000 0.000 1.784", "Ga 0.000 1.844 2.570", "Ga -1.597 -0.922 2.570", "Ga 1.597 -0.922 2.570", "Ga 0.000 1.818 -2.594", "Ga -1.574 -0.909 -2.594", "Ga 1.574 -0.909 -2.594", "Ga -1.603 2.738 0.008", "Ga 3.173 0.019 0.008", "Ga 1.603 2.738 0.008", "Ga -1.570 -2.757 0.008", "Ga -3.173 0.019 0.008", "Ga 1.570 -2.757 0.008", "N 0.000 0.000 -3.252", "N -1.588 -2.756 1.951", "N -1.593 2.753 1.951", "N 3.181 0.003 1.951", "N 1.593 2.753 1.951", "N -3.181 0.003 1.951", "N 1.588 -2.756 1.951", "N 3.190 1.842 -0.644", "N 0.000 -3.683 -0.644", "N -3.190 1.842 -0.644"]}, "lattice_strain": {"method": "r²SCAN in VASP 6.6.1 (our patched build): the doped cell's stress, less the undoped cell's and corrected for the plane waves' cutoff and the forces left on its atoms, over the host's stiffness. This is the strain that would free the cell, to first order, averaged over the dopant's orientations. It includes the free carriers' own effect. The bands below are at the undoped lattice, and the gap's further change is the undoped host's under this strain, in r²SCAN.", "known_error": "Against measured lattices, for 17 dopants in Si, Ge, diamond, GaAs, GaSb and two oxides, the median error in the strain over the dopants' density was 0.25 Å³, or 9%, with every sign right, which passed our check. In those oxides, Nb's in SrTiO₃ was 1% too large, and Sn's in In₂O₃ 37% too small. It has no layered host.", "mean_linear_strain_percent": 0.0, "by_axis_percent": {"across c": -0.038, "along c": 0.075}, "linear_strain_over_the_dopants'_density_ang3": 0.0, "gap's_further_change_eV": -0.004}, "bands": {"method": "Each method is a self-consistent run in VASP 6.6.1 (our patched build) on the structure above, with a Gaussian smearing of 0.08 eV and no spin–orbit coupling. Our own script unfolds its orbitals by projecting them on the host's Bloch states. A doped cell's band edge is where most of the weight of the host's edge state has gone, so the dopant's own states may lie in the gap beyond it. Where the dopant splits degenerate states, an edge or valley is the mean of those that fold onto one k-point of the cell. Changes are from the same cell with no dopant, and an edge's own shift is against the mean potential at the cores of the host's atoms beyond the dopant's neighbours. A share on an atom is that of the weight within all the atoms' spheres. Carriers count as free where over half of their orbital (or 35%, if that gives a whole number of them) lies on the host's few states nearest the edge, or nearly all on its nearest dozen, and the edge itself holds some. Two filled orbitals that share one such state evenly count as one. The plane waves reach 430 eV, with the PAW files Ga_d_GW, N_GW and Si_GW. The undoped host's Fermi surface for that many carriers comes from fine k-meshes of its primitive cell, in the same method, at 0 K, and gives the rigid bands' values. The unfolded band's shift and slope at one pair of k-points then give the values with the dopant, and those with the same carriers in a uniform background in its place. Those points lie away from the array's Bragg planes, on HSE06's surface for the nearest of 0.5, 1, 2 or 3 carriers in the cell. An ordered array also slows an orbital just by mixing in the host's states that it folds nearby, as a random alloy wouldn't. So the slope is divided by that which the same mixture of up to 14 of the nearest would have in the rigid bands. The Fermi level and the edges keep the array's repulsion between those states, except among nearly level ones, whose mean is taken. The optical mass is ne²/ε₀ωp², with ωp unscreened, so a measured plasma edge lies lower by about √ε∞. It has no enhancement by phonons. None of these functionals has the carriers' dynamical screening, which narrows a real doped crystal's gap, and only the hybrid has part of their exchange. The absorption edge is the lowest vertical transition that the carriers don't block, whether or not it's allowed, with no excitons or band tails. The band that holds no carriers is taken to shift as its edge does. The array folds host states near the conduction edge onto each other, and the dopant's self-consistent potential mixes them. The scattering potential is the root-mean-square matrix element between those that first become nearly level, about 1.21 eV from the edge and 0.61 Å⁻¹ apart, times the cell's volume. Where a second band is nearly level at the same wavevector, the mean includes the element with it too, which may be zero by symmetry. In the Born approximation the rate of scattering between them goes as its square. It isn't a mobility, and says nothing of scattering between other states. It's left out where the dopant mixes them strongly with further levels.", "known_error": "The masses missed our check against measured plasma energies: for 10 pairs of host and dopant, HSE06's median error was 32%, and the meta-GGAs' 19 to 34%. In HSE06, Mo in In₂O₃ got no mass, and counts as a miss. P in Ge was within 1%, Sn in In₂O₃ about 10% too light, C in GaAs 45% too heavy, and Nb in SrTiO₃ 65% too light. Two labs' masses for Al in ZnO themselves differ by a factor of 1.8. The rise of the absorption edge, or of the Fermi level over the valence edge, missed our check: for 10 donors in oxides and GaN, HSE06's was always above the measured one, by a median of 0.24 eV, or 82%, and the meta-GGAs' by 0.23 to 0.29 eV. It had the right order in 39 of the 41 pairs of one lab's samples that differ by over 0.05 eV. The gap's narrowing by carriers missed our check: for Si in β-Ga₂O₃ and Zn in GaAs, HSE06 gave only about 12% of that inferred from measurements, and the meta-GGAs about 5%. In our tests on F in ZnO and Al in Si, a cutoff of 620 eV with finer grids moved the meta-GGAs' change of gap, Fermi level and mass by at most 1%. For Al in 54 atoms of Si, a finer k-mesh moved HSE06's by 3%, 1% and under 1%. The array's shape matters. For 147 dopants in two shapes of cell, scaled to one concentration, r²SCAN's change of gap differed by a median of 0.012 eV (28% of it), and for one in ten by over 0.04 eV, or more than its own size. Between two shapes of cell, for 120 donors and acceptors in r²SCAN, the dopant's effect on the Fermi level differed by a median of 0.006 eV (2% of its depth), and for one in ten by over 0.04 eV (9%). Its effect on the mass differed by under 4% of the mass for nine in ten.", "HSE06, a screened hybrid": {"k_mesh": "2×2×2, shifted off Γ", "spin": "It was run without spin.", "outcome": "Each dopant gives 1 free electron to the host's conduction band, or 9.2×10²⁰ cm⁻³.", "undoped_gap_eV": 3.197, "gap_change_eV": -0.09, "conduction_edge": {"shift_eV": -0.135, "weight_kept_percent": 100, "on_the_dopant_percent": 0.6}, "valence_edge": {"shift_eV": -0.044, "weight_kept_percent": 95, "on_the_dopant_percent": 0.2}, "free_electrons": {"with_the_dopant": {"fermi_level_above_the_conduction_edge_eV": 1.174, "fermi_level_above_the_valence_edge_eV": 4.28, "absorption_edge's_rise_eV": 1.245, "optical_mass_in_electron_masses": 0.402, "unscreened_plasma_energy_eV": 1.77}, "undoped_in_a_uniform_background": {"gap_change_eV": -0.102, "fermi_level_above_the_conduction_edge_eV": 1.187, "absorption_edge's_rise_eV": 1.246, "optical_mass_in_electron_masses": 0.398, "unscreened_plasma_energy_eV": 1.78}, "undoped_with_rigid_bands": {"fermi_level_above_the_conduction_edge_eV": 1.159, "absorption_edge's_rise_eV": 1.32, "optical_mass_in_electron_masses": 0.406, "optical_mass_by_axis": {"across c": 0.423, "along c": 0.375}, "unscreened_plasma_energy_eV": 1.76, "states_at_the_fermi_level_per_eV_cm3": 1.6e+21}}, "band_at_the_fermi_surface": {"slope_over_the_undoped_band's": 1.01, "with_only_the_seven_nearest_put_down_to_the_array": 1.01, "with_the_array's_own_slowing": 1.01, "weight_kept_percent": 99, "on_the_dopant_percent": 0.5, "mostly_in_its_shell": "s", "on_the_replaced_atom_when_undoped_percent": 0.7}, "scattering_potential_for_electrons_eV_ang3": 27.0}, "r²SCAN, a meta-GGA": {"k_mesh": "3×3×3, through Γ", "spin": "It was run without spin.", "outcome": "Each dopant gives 1 free electron to the host's conduction band, or 9.2×10²⁰ cm⁻³.", "undoped_gap_eV": 2.326, "gap_change_eV": -0.004, "conduction_edge": {"shift_eV": -0.049, "weight_kept_percent": 100, "on_the_dopant_percent": 0.6}, "valence_edge": {"shift_eV": -0.045, "weight_kept_percent": 95, "on_the_dopant_percent": 0.1}, "free_electrons": {"with_the_dopant": {"fermi_level_above_the_conduction_edge_eV": 1.162, "fermi_level_above_the_valence_edge_eV": 3.484, "absorption_edge's_rise_eV": 1.312, "optical_mass_in_electron_masses": 0.423, "unscreened_plasma_energy_eV": 1.73}, "undoped_in_a_uniform_background": {"gap_change_eV": -0.017, "fermi_level_above_the_conduction_edge_eV": 1.177, "absorption_edge's_rise_eV": 1.313, "optical_mass_in_electron_masses": 0.419, "unscreened_plasma_energy_eV": 1.74}, "undoped_with_rigid_bands": {"fermi_level_above_the_conduction_edge_eV": 1.173, "absorption_edge's_rise_eV": 1.326, "optical_mass_in_electron_masses": 0.42, "optical_mass_by_axis": {"across c": 0.437, "along c": 0.388}, "unscreened_plasma_energy_eV": 1.73, "states_at_the_fermi_level_per_eV_cm3": 1.7e+21}, "rigid_bands'_change_with_spin_orbit_coupling": {"fermi_level's_depth_eV": 0.0, "optical_mass_percent": 0}}, "band_at_the_fermi_surface": {"slope_over_the_undoped_band's": 0.99, "with_only_the_seven_nearest_put_down_to_the_array": 0.99, "with_the_array's_own_slowing": 0.99, "weight_kept_percent": 99, "on_the_dopant_percent": 0.5, "mostly_in_its_shell": "s", "on_the_replaced_atom_when_undoped_percent": 0.7}, "scattering_potential_for_electrons_eV_ang3": 21.0}, "TASK, a meta-GGA made for band gaps": {"k_mesh": "3×3×3, through Γ", "spin": "It was run without spin.", "outcome": "Each dopant gives 1 free electron to the host's conduction band, or 9.2×10²⁰ cm⁻³.", "undoped_gap_eV": 2.979, "gap_change_eV": -0.014, "conduction_edge": {"shift_eV": -0.061, "weight_kept_percent": 100, "on_the_dopant_percent": 0.5}, "valence_edge": {"shift_eV": -0.047, "weight_kept_percent": 95, "on_the_dopant_percent": 0.2}, "free_electrons": {"with_the_dopant": {"fermi_level_above_the_conduction_edge_eV": 1.147, "fermi_level_above_the_valence_edge_eV": 4.111, "absorption_edge's_rise_eV": 1.288, "optical_mass_in_electron_masses": 0.409, "unscreened_plasma_energy_eV": 1.76}, "undoped_in_a_uniform_background": {"gap_change_eV": -0.034, "fermi_level_above_the_conduction_edge_eV": 1.161, "absorption_edge's_rise_eV": 1.284, "optical_mass_in_electron_masses": 0.405, "unscreened_plasma_energy_eV": 1.77}, "undoped_with_rigid_bands": {"fermi_level_above_the_conduction_edge_eV": 1.155, "absorption_edge's_rise_eV": 1.311, "optical_mass_in_electron_masses": 0.406, "optical_mass_by_axis": {"across c": 0.425, "along c": 0.373}, "unscreened_plasma_energy_eV": 1.76, "states_at_the_fermi_level_per_eV_cm3": 1.6e+21}}, "band_at_the_fermi_surface": {"slope_over_the_undoped_band's": 0.99, "with_only_the_seven_nearest_put_down_to_the_array": 0.99, "with_the_array's_own_slowing": 0.99, "weight_kept_percent": 99, "on_the_dopant_percent": 0.5, "on_the_replaced_atom_when_undoped_percent": 0.8}, "scattering_potential_for_electrons_eV_ang3": 19.0}, "LAK, a meta-GGA made for gaps and bonding": {"k_mesh": "3×3×3, through Γ", "spin": "It was run without spin.", "outcome": "Each dopant gives 1 free electron to the host's conduction band, or 9.2×10²⁰ cm⁻³.", "undoped_gap_eV": 2.7, "gap_change_eV": -0.008, "conduction_edge": {"shift_eV": -0.05, "weight_kept_percent": 100, "on_the_dopant_percent": 0.6}, "valence_edge": {"shift_eV": -0.042, "weight_kept_percent": 95, "on_the_dopant_percent": 0.2}, "free_electrons": {"with_the_dopant": {"fermi_level_above_the_conduction_edge_eV": 1.124, "fermi_level_above_the_valence_edge_eV": 3.816, "absorption_edge's_rise_eV": 1.268, "optical_mass_in_electron_masses": 0.423, "unscreened_plasma_energy_eV": 1.73}, "undoped_in_a_uniform_background": {"gap_change_eV": -0.016, "fermi_level_above_the_conduction_edge_eV": 1.137, "absorption_edge's_rise_eV": 1.273, "optical_mass_in_electron_masses": 0.419, "unscreened_plasma_energy_eV": 1.74}, "undoped_with_rigid_bands": {"fermi_level_above_the_conduction_edge_eV": 1.134, "absorption_edge's_rise_eV": 1.285, "optical_mass_in_electron_masses": 0.419, "optical_mass_by_axis": {"across c": 0.436, "along c": 0.389}, "unscreened_plasma_energy_eV": 1.74, "states_at_the_fermi_level_per_eV_cm3": 1.7e+21}}, "band_at_the_fermi_surface": {"slope_over_the_undoped_band's": 0.99, "with_only_the_seven_nearest_put_down_to_the_array": 0.99, "with_the_array's_own_slowing": 0.99, "weight_kept_percent": 99, "on_the_dopant_percent": 0.5, "mostly_in_its_shell": "s", "on_the_replaced_atom_when_undoped_percent": 0.8}, "scattering_potential_for_electrons_eV_ang3": 23.0}, "agreement": "The methods agree on the number of free carriers. At the undoped lattice the gap narrows in HSE06 and TASK, and changes by no more than 0.01 eV in r²SCAN and LAK. Against the rigid bands', the optical mass changes by no more than 8% in HSE06, r²SCAN, TASK and LAK."}, "run_times": ["PBEsol relaxation of a doped cell in VASP, 6 runs (72 atoms): 149 to 482 s each on 8 vCPUs (AMD EPYC, Intel Xeon).", "r²SCAN relaxation of a doped cell in VASP, 4 runs (72 to 96 atoms): 1,583 to 3,129 s each on 32 vCPUs (AMD EPYC).", "r²SCAN bands of the doped cell in VASP (96 atoms): 955 s on 32 vCPUs (AMD EPYC).", "r²SCAN bands of the undoped cell in VASP (96 atoms): 757 s on 32 vCPUs (AMD EPYC).", "r²SCAN bands of the undoped cell with carriers in a uniform background in VASP (96 atoms): 861 s on 32 vCPUs (AMD EPYC).", "TASK bands of the doped cell in VASP (96 atoms): 930 s on 32 vCPUs (AMD EPYC).", "TASK bands of the undoped cell in VASP (96 atoms): 1,838 s on 32 vCPUs (AMD EPYC).", "TASK bands of the undoped cell with carriers in a uniform background in VASP (96 atoms): 839 s on 32 vCPUs (AMD EPYC).", "LAK bands of the doped cell in VASP (96 atoms): 948 s on 32 vCPUs (AMD EPYC).", "LAK bands of the undoped cell in VASP (96 atoms): 771 s on 32 vCPUs (AMD EPYC).", "LAK bands of the undoped cell with carriers in a uniform background in VASP (96 atoms): 876 s on 32 vCPUs (AMD EPYC).", "HSE06 bands of the doped cell in VASP (96 atoms): 9,245 s on 32 vCPUs (AMD EPYC).", "HSE06 bands of the undoped cell in VASP (96 atoms): 7,916 s on 32 vCPUs (AMD EPYC).", "HSE06 bands of the undoped cell with carriers in a uniform background in VASP (96 atoms): 8,756 s on 32 vCPUs (AMD EPYC).", "r²SCAN stress of the doped cell in VASP (96 atoms): 1,396 s on 32 vCPUs (AMD EPYC).", "r²SCAN stress of the undoped cell in VASP (96 atoms): 964 s on 32 vCPUs (AMD EPYC)."]}